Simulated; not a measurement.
{"formula": "Zr3IrPdAuZn3", "space_group": "P-6", "property": "Mössbauer parameters", "of": {"nucleus": "193Ir"}, "method": {"name": "r²SCAN", "program": "dft", "known_error": "These runs use's own PAW data, which differ from the ground state's."}, "notes": ["Spin–orbit coupling is left out, which can move the gradients at and beside Ir and Au. In our tests it moved some heavy elements' by next to nothing, and Bi's in Bi₂Se₃ by over half."], "values": {"sites": {"Ir": {"isomer_shift_mm_per_s": 2.09, "quadrupole_splitting_mm_per_s": 6.13, "Vzz_1e21_V_per_m2": 39.8, "asymmetry": 0, "Vzz_axis": "along c"}}}, "structure": {"cell": {"a": 7.277, "c": 3.434}, "sites": [["Zr", "3j", 0.0633, 0.3207, 0], ["Ir", "1b", 0, 0, 0.5], ["Pd", "1d", "1/3", "2/3", 0.5], ["Au", "1e", "2/3", "1/3", 0], ["Zn", "3k", 0.3953, 0.3379, 0.5]], "relaxed_in": "r²SCAN", "starting_structure": "a calculated one from the Open Quantum Materials Database"}, "ground_state": {"method": "r²SCAN", "program": "dft", "energy_above_hull_meV_per_atom": 0, "magnetic_order": "none"}, "notes_on_the_results": {"notes": ["The parameters are for atoms at rest. Velocities are for the γ ray of 73 keV. The splitting has the sign of eQVzz, for the ground level's tabulated quadrupole moment Q of +751 mb (Stone, IAEA, INDC(NDS)-0833, 2021).", "By Löwdin's projections in the DFT code, Ir's d orbitals hold 8.07 electrons, and dxy + dx²−y² − (dxz + dyz)/2 − dz² is +0.02, with z along the axis of Vzz. These counts move charge from anions to cations, so they compare only between sites with like neighbours, and to about 0.03 electron. A positive imbalance makes Vzz more positive, but uneven p orbitals, which aren't counted, often outweigh it.", "The isomer shift is against Ir metal, from the density at the nucleus by a straight line that is fitted to the measured shifts of 7 sites. So few sites make the known error itself unsure, and five of them are complex ions, which we calculated in salts of our own choice."]}, "run_times": {"this_property": ["r²SCAN single point with electric field gradients (9 atoms, 2,904 k-points): 3.1 min on 4 vCPUs (Intel Xeon).", "r²SCAN single point with electric field gradients on a coarser k-mesh as a check (9 atoms, 1,425 k-points): 61 s on 4 vCPUs (Intel Xeon).", "r²SCAN single point (9 atoms, 686 k-points): 46 s on 4 vCPUs (AMD EPYC).", "Together these used 19 vCPU-minutes."]}}